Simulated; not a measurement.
{"series": "dissociative adsorption, as the crystal changes (reaction: SiH₃CH₃(g) → SiH₂CH₃* + H*; face: (001)-2×1; cover of the other sites: none; site: the two atoms of one dimer)", "what_changes": "the crystal", "about": "These values are gathered from the members' own records, and the series may have further members that aren't given here. A pair of members is compared in the methods that have both. The methods disagree on it if two put it in opposite orders, each by more than any stated margin, and it's otherwise too close to tell if one is within that margin. Signs are counted likewise. A percentage is null where the mean size is within the margin. Agreement between methods doesn't show that they're right.", "quantities": [{"quantity": "the barrier from the lowest earlier minimum on the surface to the saddle, in eV"}, {"quantity": "the largest rise on the whole way from the reactants to the products, any desorption included, in eV"}, {"quantity": "the saddle's energy from the gas, in eV"}, {"quantity": "the adsorption energy, in eV", "methods_and_checks": ["Plane-wave PAW DFT on slabs in the DFT code, with no zero-point terms. A learned potential proposed the structures, r²SCAN+rVV10 converged them, and any other method is a single point on those. This sort of step missed our check against measurements. Against 3 measured activation energies of hydrides' and HCl's sticking on Si(001) and Ge(001), with zero-point terms added and the lowest of our mechanisms for each, r²SCAN+rVV10 was off by 0.33 eV on average (98% of their mean size), and too low in each. On the same structures the error was 0.26 eV (77%) in HSE06-D3(BJ), 0.21 eV (62%) in rev-vdW-DF2, 0.19 eV (57%) in RPBE. An apparent activation energy of sticking is only a rough measure of the saddle's energy from the gas. RPBE has no dispersion term, so can put a state that dispersion binds, as it does a large adsorbed molecule, far too high. The methods' agreement is therefore also counted without it."], "members": [{"member": "Ge, at the two atoms of one dimer (bare Ge and bare Ge)", "r²SCAN+rVV10": -0.5, "HSE06-D3(BJ)": -0.64, "rev-vdW-DF2": -0.38, "RPBE": 0.27}, {"member": "Si, at the two atoms of one dimer (bare Si and bare Si)", "r²SCAN+rVV10": -0.61, "HSE06-D3(BJ)": -0.73, "rev-vdW-DF2": -0.56, "RPBE": 0.07}, {"member": "Si₀.₂₅Ge₀.₇₅, at the two atoms of one dimer (bare Si and bare Si)", "note": "Its own record lists a doubt.", "r²SCAN+rVV10": -0.54, "HSE06-D3(BJ)": -0.65, "rev-vdW-DF2": -0.45, "RPBE": 0.17}, {"member": "Si₀.₅Ge₀.₅, at the two atoms of one dimer (bare Si and bare Si)", "r²SCAN+rVV10": -0.51, "HSE06-D3(BJ)": -0.61, "rev-vdW-DF2": -0.42, "RPBE": 0.03}, {"member": "Si₀.₇₅Ge₀.₂₅, at the two atoms of one dimer (bare Si and bare Si)", "r²SCAN+rVV10": -0.69, "HSE06-D3(BJ)": -0.81, "rev-vdW-DF2": -0.61, "RPBE": 0.04}], "agreement": {"margin": 0.03, "all methods but RPBE": {"on_each_member's_sign": {"agree": 5, "disagree": 0}, "on_each_pair's_order": {"agree": 7, "disagree": 0, "too_close_to_tell": 3}}, "all methods": {"on_each_member's_sign": {"agree": 0, "disagree": 4, "too_close_to_tell": 1}, "on_each_pair's_order": {"agree": 4, "disagree": 2, "too_close_to_tell": 4}}, "HSE06-D3(BJ) against r²SCAN+rVV10": {"on_each_member's_sign": {"agree": 5, "disagree": 0}, "on_each_pair's_order": {"agree": 7, "disagree": 0, "too_close_to_tell": 3}, "mean_difference": -0.118, "mean_absolute_difference_as_percent_of_the_mean_size": 20.7, "mean_absolute_difference_in_changes_between_members_as_percent_of_their_mean_size": 18.8}, "rev-vdW-DF2 against r²SCAN+rVV10": {"on_each_member's_sign": {"agree": 5, "disagree": 0}, "on_each_pair's_order": {"agree": 8, "disagree": 0, "too_close_to_tell": 2}, "mean_difference": 0.086, "mean_absolute_difference_as_percent_of_the_mean_size": 15.1, "mean_absolute_difference_in_changes_between_members_as_percent_of_their_mean_size": 31.3}, "RPBE against r²SCAN+rVV10": {"on_each_member's_sign": {"agree": 0, "disagree": 4, "too_close_to_tell": 1}, "on_each_pair's_order": {"agree": 5, "disagree": 1, "too_close_to_tell": 4}, "mean_difference": 0.686, "mean_absolute_difference_as_percent_of_the_mean_size": 120.4, "mean_absolute_difference_in_changes_between_members_as_percent_of_their_mean_size": 106.3}}}, {"quantity": "the reaction energy, in eV", "methods_and_checks": ["Plane-wave PAW DFT on slabs in the DFT code, with no zero-point terms. A learned potential proposed the structures, r²SCAN+rVV10 converged them, and any other method is a single point on those. This sort of step missed our check against measurements. Against 3 measured activation energies of hydrides' and HCl's sticking on Si(001) and Ge(001), with zero-point terms added and the lowest of our mechanisms for each, r²SCAN+rVV10 was off by 0.33 eV on average (98% of their mean size), and too low in each. On the same structures the error was 0.26 eV (77%) in HSE06-D3(BJ), 0.21 eV (62%) in rev-vdW-DF2, 0.19 eV (57%) in RPBE. An apparent activation energy of sticking is only a rough measure of the saddle's energy from the gas. RPBE has no dispersion term, so can put a state that dispersion binds, as it does a large adsorbed molecule, far too high. The methods' agreement is therefore also counted without it."], "members": [{"member": "Ge, at the two atoms of one dimer (bare Ge and bare Ge)", "r²SCAN+rVV10": -1.61, "HSE06-D3(BJ)": -1.69, "rev-vdW-DF2": -1.23, "RPBE": -0.79}, {"member": "Si, at the two atoms of one dimer (bare Si and bare Si)", "r²SCAN+rVV10": -2.34, "HSE06-D3(BJ)": -2.41, "rev-vdW-DF2": -2.12, "RPBE": -1.67}, {"member": "Si₀.₂₅Ge₀.₇₅, at the two atoms of one dimer (bare Si and bare Si)", "note": "Its own record lists a doubt.", "r²SCAN+rVV10": -2.37, "HSE06-D3(BJ)": -2.41, "rev-vdW-DF2": -2.1, "RPBE": -1.58}, {"member": "Si₀.₅Ge₀.₅, at the two atoms of one dimer (bare Si and bare Si)", "r²SCAN+rVV10": -2.27, "HSE06-D3(BJ)": -2.33, "rev-vdW-DF2": -1.98, "RPBE": -1.55}, {"member": "Si₀.₇₅Ge₀.₂₅, at the two atoms of one dimer (bare Si and bare Si)", "r²SCAN+rVV10": -2.3, "HSE06-D3(BJ)": -2.37, "rev-vdW-DF2": -2.06, "RPBE": -1.61}], "agreement": {"margin": 0.03, "all methods but RPBE": {"on_each_member's_sign": {"agree": 5, "disagree": 0}, "on_each_pair's_order": {"agree": 8, "disagree": 0, "too_close_to_tell": 2}}, "all methods": {"on_each_member's_sign": {"agree": 5, "disagree": 0}, "on_each_pair's_order": {"agree": 6, "disagree": 0, "too_close_to_tell": 4}}, "HSE06-D3(BJ) against r²SCAN+rVV10": {"on_each_member's_sign": {"agree": 5, "disagree": 0}, "on_each_pair's_order": {"agree": 8, "disagree": 0, "too_close_to_tell": 2}, "mean_difference": -0.064, "mean_absolute_difference_as_percent_of_the_mean_size": 2.9, "mean_absolute_difference_in_changes_between_members_as_percent_of_their_mean_size": 5.7}, "rev-vdW-DF2 against r²SCAN+rVV10": {"on_each_member's_sign": {"agree": 5, "disagree": 0}, "on_each_pair's_order": {"agree": 8, "disagree": 0, "too_close_to_tell": 2}, "mean_difference": 0.28, "mean_absolute_difference_as_percent_of_the_mean_size": 12.9, "mean_absolute_difference_in_changes_between_members_as_percent_of_their_mean_size": 23.3}, "RPBE against r²SCAN+rVV10": {"on_each_member's_sign": {"agree": 5, "disagree": 0}, "on_each_pair's_order": {"agree": 6, "disagree": 0, "too_close_to_tell": 4}, "mean_difference": 0.738, "mean_absolute_difference_as_percent_of_the_mean_size": 33.9, "mean_absolute_difference_in_changes_between_members_as_percent_of_their_mean_size": 25.2}}}]}